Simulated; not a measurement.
{"formula": "NaGe3P3", "space_group": "Pmc2_1", "property": "relaxed structure and ground state", "method": {"name": "B3LYP", "program": "dft", "in_general": "The crystal is relaxed with density functional theory in a plane-wave PAW code, using B3LYP, a hybrid functional that was fitted to molecules, with a fifth of exact exchange, with spin. DFT starts from a learned potential's guess (PET-MAD or PET-OMat) where that lies near the starting structure, and from the starting structure too where the guess goes far. A few collinear magnetic orders are tried wherever a moment survives, and the relaxation keeps the starting symmetry unless such an order lowers it. All this is at 0 K, for perfectly ordered crystals, without zero-point energy, spin–orbit coupling, a Hubbard U or long-range dispersion forces. Here r²SCAN relaxes each crystal first and searches its magnetic orders. B3LYP then relaxes it again on a coarser k-mesh, and its energy is corrected to the usual mesh by the change that r²SCAN shows between the two. In HSE06, where we tested it, that leaves an error of about 2 meV per atom in an insulator, and up to 20 in a metal. Where both functionals give a crystal no moments and a gap of over 0.15 eV, and r²SCAN shows that the coarser mesh displaces its structure, that is corrected in the same way."}, "values": {"volume_Å3_per_atom": 24.25, "density_g_per_cm3": 3.26, "formation_energy_eV_per_atom": -0.231, "band_gap_eV": 2.28, "least_direct_gap_eV": 2.55, "magnetic_order": "none"}, "structure": {"cell": {"a": 3.685, "b": 8.547, "c": 10.781}, "sites": [["Na", "2a", 0, 0.1334, 0], ["Ge", "2a", 0, 0.2021, 0.2834], ["Ge", "2a", 0, 0.5029, 0.841], ["Ge", "2b", 0.5, 0.323, 0.5754], ["P", "2a", 0, 0.2803, 0.7079], ["P", "2b", 0.5, 0.1303, 0.4197], ["P", "2b", 0.5, 0.433, 0.9731]], "relaxed_in": "B3LYP", "starting_structure": "a measured one from the Crystallography Open Database", "before_relaxation": {"space_group": "Pmc2_1", "cell": {"a": 3.628, "b": 8.407, "c": 10.332}, "sites": [["Na", "2a", 0, 0.13, 0], ["Ge", "2a", 0, 0.2058, 0.277], ["Ge", "2a", 0, 0.4969, 0.8549], ["Ge", "2b", 0.5, 0.3148, 0.588], ["P", "2a", 0, 0.2654, 0.7242], ["P", "2b", 0.5, 0.1288, 0.423], ["P", "2b", 0.5, 0.4323, 0.9948]]}}, "measured": ["Measured at 93 K: a = 3.628 Å, b = 8.407 Å and c = 10.332 Å (Feng et al., Dalton Transactions, 2011; COD 7017702). The relaxed volume is 7.8% larger. In the measured cell, the relaxed fractional coordinates put every atom within 0.16 Å of its measured place. One Ge atom's nearest Na in the measured crystal lies at 2.93 Å, and in the relaxed one those two lie 3.11 Å apart. Either the calculation or the measurement may be at fault, since published coordinates are often much less sure than the cell."], "notes_on_the_results": {"notes": ["Relaxed NaGe₃P₃: space group Pmc2_1, 14 atoms in the primitive cell, 24.25 Å³ per atom, 3.26 g/cm³", "Neighbours: Na has 5 P (2 at 3.04, 2 at 3.17 and 1 at 3.39 Å) and 1 Ge at 3.11 Å. Ge1 has 2 P at 2.44 Å, 1 Ge at 2.60 Å and 1 Na at 3.11 Å. Ge2 has 3 P (1 at 2.38 and 2 at 2.40 Å) and 1 Ge at 2.60 Å [GeP₃, with angles of 99 and 100°]. Ge3 has 4 P (1 at 2.35 and 3 at 2.36 Å) [GeP₄ tetrahedron, angles 103 to 115°]. P1 has 3 Ge (2 at 2.36 and 1 at 2.38 Å) and 1 Na at 3.39 Å. P2 and P3 have 3 Ge at 2.35 to 2.44 Å and 2 Na at 3.04 to 3.17 Å. The shortest Na–Na distance is 3.68 Å.", "Formation energy: −0.231 eV per atom, from bcc Na (space group Im-3m), Ge (space group Fd-3m) and black P (space group Cmce; measured enthalpies usually start from red P or else from white P, which lies higher).", "Magnetism: no moments.", "r²SCAN had relaxed the crystal to 22.78 Å³ per atom.", "Band gap (B3LYP): 2.28 eV, indirect, from a point near k = (0, 0, 0.39) to the zone-boundary point k = (0.5, 0, 0). The least direct gap is 2.55 eV, at a point near k = (0, 0, 0.39). On this structure r²SCAN's gap is 1.43 eV, and its least direct gap is 1.72 eV. Here k is in the reciprocal axes of the conventional cell."]}, "run_times": {"this_calculation": ["r²SCAN single point, 6 runs (14 atoms): from 13 s (32 k-points, spin-polarised) to 57 s (120 k-points) on 4 vCPUs (Intel Xeon), summing to 3.1 min.", "r²SCAN relaxation, 2 runs (14 atoms, 7 steps): 35 s (20 k-points) and 49 s (32 k-points) on 4 vCPUs (Intel Xeon).", "r²SCAN relaxation (14 atoms, 120 k-points, 9 steps): 32 s on 16 vCPUs (Intel Xeon).", "B3LYP relaxation (14 atoms, 20 k-points, 9 steps): 86 s on 16 vCPUs (Intel Xeon).", "B3LYP single point (14 atoms, 20 k-points): 17 s on 16 vCPUs (AMD EPYC).", "r²SCAN single point with band energies (14 atoms, 36 k-points, bands at 72 k-points): 22 s on 16 vCPUs (Intel Xeon).", "r²SCAN single point with band energies, 2 runs (14 atoms, 36 k-points): 21 s (bands at 7 k-points) and 33 s (bands at 27 k-points) on 4 vCPUs (Intel Xeon).", "B3LYP single point with band energies (14 atoms, 48 k-points, bands at 4 k-points): 69 s on 16 vCPUs (Intel Xeon).", "Together these used 82 vCPU-minutes."]}}